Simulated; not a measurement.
{"formula": "Ca2CoSi", "space_group": "R3m", "property": "magnetic ground state among collinear orders", "method": {"name": "r²SCAN+rVV10", "program": "dft", "known_error": "On metals of V to Ni other than oxides and halides in our tests, it told rightly whether a magnet has a net moment or is an antiferromagnet in 82 of 96, made strong magnets' net moments 14% too large on average, and gave moments to 13 of 22 that have no magnetic order. Its competing phases and elements may have used any of our builds. Put on one zero, their energies agreed within 0.13 meV per atom in nine of ten, but about one magnetic run in fifty ended in another state."}, "notes": ["The moments are spins alone, and a site's is that within a sphere whose radius is about 0.4 of its atom's shortest bond.", "r²SCAN puts the magnetic metals Cr, Fe and Co too low in energy beside many of their compounds, so one that has been made can seem unstable, most of all where that element is among its competing phases.", "Plain r²SCAN's moments in the antiferromagnetic metals that we tested were about right where the measured ones are large, but 1 to 2 μB too high where those are about 2 μB or less. Plain r²SCAN also gives moments, small or large, to many metals that have no magnetic order."], "caution": "Some of these results are doubtful; see the notes after them.", "values": {"magnetic_order": "antiferromagnetic", "kind_of_order_is_decided_in_this_method": true, "net_moment_μB_per_formula_unit": 0.0, "site_moments_μB": {"Co": [0.78, -0.78]}, "list_of_orders": [{"order": "the ground state's order (spins opposed in 2/3 of the Co–Co pairs at 3.92 Å and 2/3 at 7.98 Å)", "energy_meV_per_magnetic_atom": -0.3}, {"order": "spins opposed in 2/3 of the Co–Co pairs at 3.92 Å and half at 7.98 Å (0.4 μB on Co)", "energy_meV_per_magnetic_atom": -0.3}, {"order": "spins opposed in 2/3 of the Co–Co pairs at 3.92 Å and 1/3 at 7.98 Å (0.3 μB on Co)", "energy_meV_per_magnetic_atom": -0.1}, {"order": "no moments", "energy_meV_per_magnetic_atom": 0}]}, "structure": {"cell": {"a": 3.949, "c": 22.751}, "sites": [["Ca", "3a", 0, 0, 0], ["Ca", "3a", 0, 0, 0.1737], ["Co", "3a", 0, 0, 0.4203], ["Si", "3a", 0, 0, 0.7536]], "relaxed_in": "r²SCAN+rVV10", "starting_structure": "a calculated one from the Alexandria database"}, "ground_state": {"method": "r²SCAN+rVV10", "program": "dft", "energy_above_hull_meV_per_atom": 159}, "notes_on_the_results": {"notes": ["By their coarse meshes of k-points, the list's energies can be several meV off.", "Spins are opposed in 2/3 of the Co–Co pairs at 3.95 Å. The spins form alternating (012) layers, 3.3 Å apart. Only some starts reach its moments, and DFT often gives such a metal moments that the real one lacks, so this one's may not be real.", "This is the lowest state found from eight collinear starts. The list's distances and energies, per Co, are from rougher runs with fewer k-points, on the structure relaxed from parallel spins. With the two compared states relaxed and with the full k-points, this state lies 6.7 meV per Co below the state without moments.", "In its magnetic order, a distortion strains the crystal by up to 0.3%, which is averaged out in the structure that is given."]}}